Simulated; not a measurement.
{"property": "migration barrier of a dopant or an impurity", "host": "HfZrO4", "host_structure": "ordered ferroelectric", "guest": "Ar", "defect": "interstitial Ar", "charge": 0, "unpaired_electrons": 0, "choice_of_charge": "Only this charge was tried. It needn't be the stable one at a given Fermi level.", "definition": "The highest point of the lowest path that was found on which the guest can travel without end in at least one direction, counted from the defect's lowest form (a form is a relaxed local minimum), at a fixed charge and spin. As for diffusion in equilibrium, the path needn't pass through that form, though a guest that starts there has to get out of it first. The guest may take a host atom's site while that atom stays beside it (within 3.3 Å for the lowest form, unless the path has a lower one, and about 4.7 Å on the way, or 0.3 Å more in the larger cell). It leaves out the energy to form the defect, and any trapping at others.", "method": "Plane-wave PAW DFT in our DFT code, on the host's r²SCAN lattice, with the supercell fixed and all atoms free. Forms were relaxed from many starts and joined by climbing-image elastic bands, in r²SCAN at 420 eV, in 96 sites with one mean-value k-point. The search then went on from its low forms and hops in 240 sites with the Γ point. In all it took 195 relaxations and 175 bands in r²SCAN. r²SCAN's barrier is from single points on the deciding structures, at 520 eV with one mean-value k-point. HSE06's adds to each of those the change from r²SCAN to HSE06 in the 96-site cell, where both relaxed the forms and the bands. HSE06 had no search of its own. The barrier has no spin polarisation. Single points at 420 eV, with the searches' k-points, then tested the lowest form and the highest saddle against r²SCAN's triplet and, if that lay under 2.5 eV above, against a start with opposite spins. Warnings about magnetism can come from those. There is no zero-point, thermal, spin–orbit or added dispersion term.", "known_errors": "Against measured barriers of interstitials, r²SCAN missed 13 in covalent semiconductors, mostly silicon, by 0.11 eV on average (at worst 0.75 too low); 5 of H, Li and He in TiO₂, SnO₂ and In₂O₃ by 0.42 eV on average (at worst 1.15 too low); and 10 loosely measured ones, most in nitrides, by 0.43 eV on average (at worst 1.15 too low). HSE06 did about as well. None was of a halogen or in HfO₂, ZrO₂ or Al₂O₃, and a measured barrier can include trapping or be along a harder direction. The search can miss a lower form or path. A second one, with other random starts and twice the effort, moved 3 of 97 barriers by over 0.1 eV. VASP, on the same structures, came within 0.02 eV of 18 r²SCAN barriers of closed-shell defects in hosts with a gap, on average, and 0.11 at worst.", "doubts": ["Some of these results are doubtful; see the notes after them."], "migration_barrier_eV": {"r2SCAN": 1.5, "HSE06": 1.45}, "r2SCAN_barrier_is_for_travel": "along [0 0 1]", "directions": {"about": "These are r²SCAN's as relaxed, and those by extent count from form A. Directions and planes are in the conventional cell, and stand for their equivalents, which together may span more dimensions than one path does. All but the lowest had a lighter search, and so are upper bounds.", "r2SCAN_barriers_by_extent_of_travel_eV": {"along [0 0 1]": 1.5, "within the (0 1 0) plane": 2.23, "in all three dimensions": 2.81}}, "path": {"about": "Structures and energies here are r²SCAN's as relaxed, before the final single points, and energies count from form A. A letter stands for all of a form's copies by symmetry, and a hop may be taken either way. Up to five of the lowest forms are listed, with those on the path. Other atoms than those named may lie well off their sites.", "forms": {"A": {"r2SCAN_energy_eV": 0.0, "is": "Ar between the sites. Nearest to the guest are 4 O at 2.41 to 2.46 Å, 1 Hf at 2.43 Å, 2 Zr at 2.56 to 2.58 Å and 4 O at 2.74 to 2.83 Å."}, "B": {"r2SCAN_energy_eV": 0.09, "is": "Ar between the sites. Nearest to the guest are 4 O at 2.41 to 2.47 Å, 1 Zr at 2.43 Å, 2 Hf at 2.53 to 2.60 Å and 4 O at 2.74 to 2.82 Å."}, "C": {"r2SCAN_energy_eV": 0.48, "is": "Ar 0.8 Å from a site of O, with a displaced O atom 2.4 Å from it. Nearest to the guest are 9 O at 2.43 to 2.98 Å, 2 Hf at 2.45 to 2.49 Å and 2 Zr at 2.80 to 2.83 Å."}, "D": {"r2SCAN_energy_eV": 0.49, "is": "Ar 0.8 Å from a site of O, with a displaced O atom 2.4 Å from it. Nearest to the guest are 8 O at 2.43 to 2.80 Å, 2 Zr at 2.46 to 2.51 Å, 2 Hf at 2.74 to 2.84 Å and 1 O at 3.01 Å."}, "E": {"r2SCAN_energy_eV": 0.65, "is": "Ar on a site of O, with a displaced O atom 2.4 Å from it. Nearest to the guest are 9 O at 2.40 to 2.93 Å, 1 Hf at 2.43 Å and at least 2 Zr at 2.50 to 2.68 Å."}}, "hops": [{"hop": 1, "between": ["A", "A"], "largest_moves": "Ar by 2.9 Å, O by 1.2 Å and O by 1.2 Å", "r2SCAN_energies_along_it_eV": [0.0, 0.12, 0.35, 0.47, 0.75, 1.16, 1.5, 1.0, 0.22, 0.0], "is_the_highest": true}], "a_sequence_of_hops_that_repeats": [1], "at_the_highest_saddle": "Nearest to the guest are 6 O at 2.39 to 2.76 Å, 2 Zr at 2.51 to 2.54 Å, 1 Hf at 2.56 Å and 1 Hf at 2.91 Å."}, "r2SCAN_as_relaxed_by_sites_in_the_supercell_eV": {"96": 1.67, "240": 1.5, "96, for the larger cell's form and saddle": 1.85}, "structures": {"about": "The cells are the host's r²SCAN ones. The atoms are those within 4.5 Å of the guest, in Å from it, as r²SCAN relaxed them. The saddle needn't lie beside the lowest form.", "space_group": "Pc (7)", "conventional_cell_ang": [[5.079, 0.0, 0.0], [0.0, 5.051, 0.0], [-0.016, 0.0, 5.266]], "supercell_ang": [[10.173, -10.103, -5.266], [-10.173, -10.103, 5.266], [-5.046, -10.103, -10.531]], "lowest_form": ["Ar 0.00 0.00 0.00", "O 0.15 -2.11 -1.14", "Hf 2.10 -0.59 1.07", "O -1.76 1.05 -1.32", "O 2.10 1.26 0.12", "O -1.91 0.50 1.48", "Zr -1.20 2.19 0.55", "Zr -0.98 -0.74 -2.27", "O 0.94 0.34 2.55", "O 0.47 -2.05 1.80", "O 0.96 0.31 -2.60", "O -2.21 -1.66 -0.56", "Zr -0.85 -3.09 0.44", "O 0.31 3.14 -0.75", "Hf 1.78 2.00 -1.84", "Zr -0.90 -0.70 3.11", "O 2.81 -1.66 -0.54", "O 0.26 2.95 1.85", "O -2.15 -2.02 2.04", "Hf -3.50 -0.69 0.81", "Hf 1.66 -3.13 -1.89", "O 0.35 -2.00 -3.58", "O 3.94 0.17 1.41", "O -2.29 3.47 -0.59", "O 0.95 -4.14 -0.09", "O 3.03 -2.04 2.20", "O 3.82 1.16 -1.55", "O -1.65 0.27 -3.98", "Hf 1.58 2.04 3.47", "O -4.22 1.00 -0.09", "O -2.29 3.09 2.09", "O -1.65 1.00 3.98", "Hf -3.52 1.99 -1.85", "O -2.21 -2.11 -3.24"], "highest_saddle": ["Ar 0.00 0.00 0.00", "O 2.10 -0.61 0.97", "O -2.38 0.18 -0.40", "Zr -1.29 1.69 -1.33", "O 0.16 2.52 -0.07", "Zr -1.14 -1.59 1.61", "O 1.76 0.43 -1.79", "Hf 1.89 -1.42 -0.99", "O 0.29 -2.62 0.21", "O -1.70 0.26 2.16", "Hf 1.90 1.27 1.81", "O 0.36 -2.21 -2.47", "O 0.86 0.26 3.31", "O -1.68 0.44 -3.01", "O -2.33 2.58 0.33", "O -2.32 -2.61 0.31", "O 2.77 2.32 0.26", "O 0.27 -2.36 2.80", "O 0.24 2.60 -2.62", "O 0.38 2.67 2.66", "O -2.23 -2.24 -2.28", "Zr -0.94 -3.63 -1.26", "Hf -3.65 -1.28 -0.97", "Hf -3.47 1.26 1.52", "O 3.95 -0.63 -0.71", "O 2.89 -2.90 0.17", "Zr -0.90 3.76 1.37", "Hf 1.55 3.70 -1.00", "Zr -0.98 -1.29 -3.90", "Hf 1.66 1.38 -3.62", "Zr -0.94 1.34 3.93", "Hf 1.58 -3.68 1.66", "O 3.81 0.55 2.22", "Zr 4.06 1.29 -1.40", "O -2.39 2.91 -2.43", "O 2.93 -2.35 -2.45", "Zr 4.11 -1.32 1.28"]}, "notes_on_the_results": {"doubts": ["r²SCAN's barrier changed by -0.35 eV from the smaller supercell to the larger, so it may not be converged in the cell's size."]}, "warnings_in_any_run_including_those_set_aside": {"cutoff_below_recommended": "The cutoff of 420 eV is below the recommended 510 eV.", "changed_orbitals": "An atom's p, d or f electrons moved to other orbitals or atoms between two SCF runs.", "barrier_in_doubt": "The path is highest at an end point, so it has no barrier, to the accuracy of force_tolerance.", "neb_end_point": "The last end point is at least 0.030 eV higher than another geometry on the same side of the energy maximum, so the barrier from this end point is underestimated.", "lost_moment": "An atom or the cell lost its initial magnetic moment."}, "run_times": ["a first look at one charge, with several r²SCAN relaxations side by side, in our DFT code (97 atoms): 248 s on 16 vCPUs (AMD EPYC).", "a stretch of the search, which is many r²SCAN relaxations and elastic bands, in our DFT code, 7 runs (97 to 241 atoms): 3,607 to 6,878 s each on 16 vCPUs (AMD EPYC).", "r²SCAN single point, in our DFT code, 2 runs (97 atoms): 31 to 38 s each on 16 vCPUs (AMD EPYC).", "r²SCAN single point, at the higher cutoff and on the finer mesh, in our DFT code, 4 runs (241 atoms): 91 to 106 s each on 16 vCPUs (AMD EPYC).", "relaxations in r²SCAN and then in HSE06, in our DFT code, 2 runs (97 atoms): 140 to 154 s each on 16 vCPUs (AMD EPYC).", "elastic bands in r²SCAN and then in HSE06, with their ends' relaxations, in our DFT code, 2 runs (97 atoms): 864 to 976 s each on 16 vCPUs (AMD EPYC).", "HSE06 single point, in our DFT code (97 atoms): 119 s on 16 vCPUs (AMD EPYC).", "r²SCAN single points that test a closed shell against spin-polarised states, in our DFT code, 3 runs (97 to 241 atoms): 99 to 311 s each on 16 vCPUs (AMD EPYC)."]}